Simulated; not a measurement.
{"formula": "InGa8", "space_group": "I4/mmm", "property": "orbital make-up of the electronic states", "method": {"name": "r²SCAN, with Löwdin's projections of the states", "program": "our DFT code", "known_error": "In our tests on 61 crystals, our DFT code and VASP agreed within 0.05 eV on a centre and 1 point on a share nine times in ten, but another choice of orbitals often changes a share by 10 to 60% of itself, and typically moves a centre by 0.1 eV, or by 0.3 for an early metal's d and 0.7 for a metal's p."}, "notes": ["Our DFT code projects the states on free atoms' orbitals, made orthogonal by Löwdin's method, and our own script averages over energy, so counts and shares are approximate.", "A shell's centre is the mean energy of the middle 80% of its filled states, over all its element's atoms, and its marks are the means around their 10% and 90% points. Its count includes its share of the bonds, so a formally empty shell has one too.", "Energies are from the Fermi level, and states are counted down to −17 eV. A shell may have gaps between its marks, so its centre is a mean and needn't be a level. Weight in a distant band can pull a mark far out, and the centre too.", "Densities of states are of both spins, and are converged to about 5%, except beside narrow peaks and in dips. Those at the Fermi level are averaged over about 0.1 eV, so beside a steep edge they take in its tail.", "The rest of the states lies in shells that aren't named, such as most elements' outer s, or in no orbital, as between the atoms.", "These states are calculated without spin–orbit coupling, which would split In 5p."], "values": {"filled_shells": {"In 5s": {"electrons_per_atom": 1.1, "centre_eV": -4.77, "lower_mark_eV": -9.6, "upper_mark_eV": -0.9}, "In 5p": {"electrons_per_atom": 1.7, "centre_eV": -4.57, "lower_mark_eV": -9.5, "upper_mark_eV": -0.8}, "Ga 4s": {"electrons_per_atom": 1.3, "centre_eV": -5.11, "lower_mark_eV": -9.8, "upper_mark_eV": -1.1}, "Ga 4p": {"electrons_per_atom": 1.8, "centre_eV": -4.3, "lower_mark_eV": -9.3, "upper_mark_eV": -0.7}}, "states_at_the_fermi_level_per_eV_per_atom": 0.33, "mean_states_per_eV_per_atom_in_ranges_from_the_fermi_level": {"−1.5 to 0 eV": 0.38, "−0.3 to 0 eV": 0.36, "0 to 0.3 eV": 0.3, "0 to 1.5 eV": 0.38}, "shares_at_the_fermi_level_percent": {"Ga 4p": 61, "Ga 4s": 27, "In 5p": 6, "In 5s": 4, "the rest": 2}, "states_at_the_fermi_level_per_eV_per_atom_of_its_element": {"In 5s": 0.11, "In 5p": 0.17, "Ga 4s": 0.1, "Ga 4p": 0.22}}, "structure": {"cell": {"a": 8.643, "c": 4.538}, "sites": [["In", "2a", 0, 0, 0], ["Ga", "8h", 0.3279, 0.3279, 0], ["Ga", "8i", 0.341, 0, 0]], "relaxed_in": "r²SCAN", "starting_structure": "a calculated one from the Alexandria database"}, "ground_state": {"method": "r²SCAN", "program": "our DFT code", "energy_above_hull_meV_per_atom": 137, "magnetic_order": "none"}, "notes_on_the_results": {"notes": ["Within 1.5 eV of the Fermi level the density of states, per eV and atom and averaged over about 0.1 eV, is highest (0.43) at +1.00 eV. Within 1.5 eV of the Fermi level it is lowest (0.30) at +0.10 eV."]}, "run_times": {"this_property": ["Our DFT code, r²SCAN single point with density of states (9 atoms, 9×9×9 k-mesh, 16×16×16 k-mesh for the density of states): 25 s on 16 vCPUs (AMD EPYC)."]}}